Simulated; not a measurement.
{"formula": "Ca4CoNi2C5", "space_group": "C2/m", "property": "magnetic ground state among collinear orders", "method": {"name": "r²SCAN", "program": "dft", "known_error": "On insulators without a U in our tests, it told rightly whether a magnet has a net moment or is an antiferromagnet in 124 of 135, missed measured ordered moments by 0.4 μB on average, and gave an order to 9 of 22 that really have none. Its competing phases and elements may have used one too. Put on one zero, their energies agreed within 0.13 meV per atom in nine of ten, but about one magnetic run in fifty ended in another state."}, "notes": ["The moments are spins alone, and a site's is that within a sphere whose radius is about 0.4 of its atom's shortest bond.", "r²SCAN puts the magnetic metals Cr, Fe and Co too low in energy beside many of their compounds, so one that has been made can seem unstable, most of all where that element is among its competing phases.", "In an intermetallic compound, boride, carbide or silicide of a transition metal, the gap in r²SCAN can be too wide as well as too narrow."], "caution": "Some of these results are doubtful; see the notes after them.", "structure": {"cell": {"a": 11.069, "b": 3.768, "c": 9.736, "beta": 112.78}, "sites": [["Ca", "4i", 0.0999, 0, 0.3977], ["Ca", "4i", 0.2542, 0, 0.8361], ["Co", "2a", 0, 0, 0], ["Ni", "4i", 0.4581, 0, 0.1632], ["C", "2b", 0, 0.5, 0], ["C", "4i", 0.3269, 0, 0.3883], ["C", "4i", 0.3977, 0, 0.3094]], "relaxed_in": "r²SCAN", "starting_structure": "a calculated one, made by putting other elements into a structure from the Materials Project or the Crystallography Open Database and relaxing it with the learned potential PET-OMat"}, "values": {"magnetic_order": "antiferromagnetic", "kind_of_order_is_decided_in_this_method": true, "net_moment_μB_per_formula_unit": 0.0, "site_moments_μB": {"Co": [1.46, -1.46], "Ni": [0.03, -0.03]}, "list_of_orders": [{"order": "the ground state's order (spins opposed in all of the Co–Co pairs at 3.75 Å, half at 5.83 Å and half at 9.39 Å)", "energy_meV_per_magnetic_atom": -154}, {"order": "spins opposed in none of the Co–Co pairs at 3.75 Å, all at 5.83 Å and none at 9.39 Å (1.1 μB on Co)", "energy_meV_per_magnetic_atom": -21}, {"order": "spins opposed in none of the Co–Co pairs at 3.75 Å, all at 5.83 Å and all at 9.39 Å (1.1 μB on Co)", "energy_meV_per_magnetic_atom": -13.8}, {"order": "spins opposed in none of the Co–Co pairs at 3.75 Å, none at 5.83 Å and all at 9.39 Å (1.1 μB on Co)", "energy_meV_per_magnetic_atom": -3.0}, {"order": "parallel spins (1.1 μB on Co)", "energy_meV_per_magnetic_atom": 0}]}, "ground_state": {"method": "r²SCAN", "program": "dft", "energy_above_hull_meV_per_atom": 12}, "notes_on_the_results": {"notes": ["By their coarse meshes of k-points, the list's energies can be several meV off.", "Spins are opposed in all of the Co–Co pairs at 3.77 Å. The spins form alternating (1 1 −1) layers, 3.5 Å apart.", "This is the lowest state found from six collinear starts. The list's distances and energies, per Co, are from rougher runs with fewer k-points, on the structure relaxed from parallel spins. With the two compared states relaxed and with the full k-points, this state lies 159 meV per Co below parallel spins. The list leaves out the state without moments, which lies at +82. In the list, the states at −21, −13.8, −3.0 and 0 are metals."]}}